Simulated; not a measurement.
{"formula": "CoBr2", "space_group": "P-3m1", "property": "relaxed structure and ground state", "method": {"name": "r²SCANh", "program": "dft", "in_general": "The crystal is relaxed with density functional theory in a plane-wave PAW code, using r²SCANh, a hybrid of r²SCAN with a tenth of exact exchange, with spin. DFT starts from a learned potential's guess (PET-MAD or PET-OMat) where that lies near the starting structure, and from the starting structure too where the guess goes far. A few collinear magnetic orders are tried wherever a moment survives, and the relaxation keeps the starting symmetry unless such an order lowers it. All this is at 0 K, for perfectly ordered crystals, without zero-point energy, spin–orbit coupling, a Hubbard U or long-range dispersion forces. Here r²SCAN relaxes each crystal first and searches its magnetic orders. r²SCANh then relaxes it again on a coarser k-mesh, and its energy is corrected to the usual mesh by the change that r²SCAN shows between the two. That leaves an error of about 2 meV per atom in an insulator, and up to 20 in a metal. Where both functionals give a crystal no moments and a gap of over 0.15 eV, and r²SCAN shows that the coarser mesh displaces its structure, that is corrected in the same way.", "caveats": ["The hcp Co that was compared keeps the crystal's symmetry. In our tests in HSE06, a state of its d orbitals with lower symmetry lay up to 0.11 eV per atom below that, though still above fcc Co."]}, "notes": ["The hcp Co that was compared keeps the crystal's symmetry. In our tests in HSE06, a state of its d orbitals with lower symmetry lay up to 0.11 eV per atom below that, though still above fcc Co."], "values": {"volume_Å3_per_atom": 25.92, "density_g_per_cm3": 4.67, "formation_energy_eV_per_atom": -0.876, "band_gap_eV": 3.01, "least_direct_gap_eV": 3.03, "magnetic_order": "antiferromagnetic", "net_spin_moment_μB_per_formula_unit": 0.0, "largest_atomic_spin_moment_μB": 2.65}, "structure": {"cell": {"a": 3.754, "c": 6.371}, "sites": [["Co", "1a", 0, 0, 0], ["Br", "2d", "1/3", "2/3", 0.2239]], "relaxed_in": "r²SCANh", "starting_structure": "a calculated one from the Materials Project", "before_relaxation": {"space_group": "P-3m1", "cell": {"a": 3.743, "c": 6.413}, "sites": [["Co", "1a", 0, 0, 0], ["Br", "2d", "1/3", "2/3", 0.222]]}}, "measured": ["Measured at an unlisted temperature: a = 3.728 Å and c = 6.169 Å (Wilkinson et al., Physical Review, 1959; COD 9016149). The relaxed volume is 4.7% larger. Only the cell is compared, since that entry's coordinates are uncertain."], "notes_on_the_results": {"notes": ["Relaxed CoBr₂: space group P-3m1, 3 atoms in the primitive cell, 25.92 Å³ per atom, 4.67 g/cm³", "Neighbours: Co has 6 Br at 2.59 Å [CoBr₆ octahedron]. Br has 3 Co at 2.59 Å. The shortest Co–Co distance is 3.75 Å.", "The strongest bonds, judged by their lengths, form layers, and the shortest contact between those is Br–Br at 4.13 Å.", "Formation energy: −0.876 eV per atom, from ferromagnetic fcc Co (space group Fm-3m; r²SCANh puts this form 136 meV per atom lower than hcp Co) and solid Br₂ (space group Cmce).", "Magnetism: antiferromagnetic, with no net moment. Spins are parallel out to 3.75 Å, and opposed in all of the Co–Co pairs at 6.37 Å and in none at 6.50 Å. The spins form alternating (001) layers, 6.4 Å apart. The moments within atomic spheres, whose radii are about 0.4 of each atom's shortest bond and so grow with it, are Co ±2.65, Br ±0.12 μB. r²SCAN searched the magnetic orders from seven collinear starts, and its best with opposed spins was then relaxed in r²SCANh, as were parallel spins. In r²SCANh it lies 1.2 meV per Co below them. In r²SCAN itself, the best order with opposed spins lies 2.2 meV per Co below parallel spins.", "r²SCAN had relaxed the crystal to 25.70 Å³ per atom.", "Band gap (r²SCANh): 3.01 eV, indirect. The least direct gap is 3.03 eV. That is in the zone of the magnetic cell, which is twice as large as the crystal's primitive cell and folds its bands. On this structure r²SCAN's gap is 1.54 eV, and its least direct gap is 1.60 eV."]}, "run_times": {"this_calculation": ["r²SCAN single point, 17 runs: from 1 s (3 atoms, 81 k-points, light settings) to 25 s (6 atoms, 300 k-points, spin-polarised) on 4 vCPUs (Intel Xeon), summing to 2.6 min.", "r²SCAN relaxation, 2 runs (3 atoms, spin-polarised): 26 s (576 k-points, 3 steps) and 43 s (144 k-points, 11 steps) on 4 vCPUs (Intel Xeon).", "r²SCAN relaxation (6 atoms, 288 k-points, spin-polarised, 6 steps): 68 s on 16 vCPUs (Intel Xeon).", "r²SCANh single point, 5 runs (spin-polarised): from 9 s (3 atoms, 72 k-points) to 25 s (6 atoms, 72 k-points) on 16 vCPUs (Intel Xeon), summing to 83 s.", "PBEsol+U single point, 4 runs (36 k-points, spin-polarised): from 2 s to 5 s (both of those: 3 atoms) on 4 vCPUs (Intel Xeon), summing to 13 s.", "PBEsol+U search for the lowest filling of the orbitals, 2 runs (36 k-points, spin-polarised, light settings): 4 s (3 atoms) and 18 s (6 atoms) on 4 vCPUs (Intel Xeon).", "r²SCANh relaxation, 2 runs (spin-polarised, 5 steps): 4.7 min (3 atoms, 72 k-points) and 4.8 min (6 atoms, 36 k-points) on 16 vCPUs (Intel Xeon).", "r²SCAN single point with band energies, 2 runs (6 atoms, 300 k-points, spin-polarised): 33 s (bands at 21 k-points) and 50 s (bands at 61 k-points) on 4 vCPUs (Intel Xeon).", "Together these used 3.6 vCPU-hours."]}}